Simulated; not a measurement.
{"formula": "MgCdO2", "space_group": "R-3m", "property": "point defect", "of": {"defect": "Tb on Cd's site"}, "method": {"name": "r²SCAN supercell at one k-point, searched from several starting structures in PBEsol, relaxed in VASP, given its energies by single points in our DFT code, corrected for its size, and set against HSE06's band edges, with the 4f electrons of Tb held in the core, as many as Tb³⁺ has", "program": "VASP 6.6.1 for the supercells' structures, with our DFT code for their energies, our DFT code for the band edges and the permittivity, and pydefect 0.10.1 for the correction", "known_error": "This sort of defect wasn't checked systematically, but donors' levels deeper than 0.1 eV were 0.4 eV from measured ones on average, and anion vacancies' 0.6 eV; any level at which the 4f shell of Tb gains or loses an electron is missing, and so is any charge that needs one; formation energies were 0.5 eV off for Schottky and Frenkel pairs, nearly all in halides, and a like calculation of neutral oxygen vacancies was 0.8 eV off. All those tests but the oxygen vacancies' had VASP's energies for the supercells, and not our DFT code's. The cells weren't relaxed again in our DFT code, which would usually change the energies only slightly."}, "notes": ["Charges from +1 to −1 were calculated, in a supercell of 72 atoms whose images lie 9.5 Å apart. There, at one mean-value k-point, away from Γ, VASP relaxed nine defect structures with PBEsol, and then, with r²SCAN, the best at each charge that the defect held. A relaxation stops, often at its first step in the second functional, once it is predicted to gain under 4 meV more in the first or 8 meV in the second, and that gain is counted. One that runs out of steps may have up to 50 meV left. The size correction (after Kumagai and Oba) uses a static permittivity of 13.5 to 14.9 by axis.", "The remaining notes are on the crystal's structure and ground state.", "The gap of an oxide of Zn, Cd, In or tetravalent Sn in r²SCAN is often half the real one."], "caution": "Some of these results are doubtful; see the notes after them.", "structure": {"cell": {"a": 3.139, "c": 15.717}, "sites": [["Mg", "3a", 0, 0, 0], ["Cd", "3b", 0, 0, 0.5], ["O", "6c", 0, 0, 0.2604]], "relaxed_in": "r²SCAN", "starting_structure": "a calculated one from the Open Quantum Materials Database"}, "values": {"host_band_gap_eV": 2.93, "stable_charges": [1, 0], "further_charges_may_be_stable": true, "transition_levels": [{"charges": "+1/0", "above_valence_band_eV": 2.92, "below_conduction_band_eV": 0.02, "kind": "shallow donor"}], "formation_energy_with_fermi_level_at_valence_band_top_eV": {"+1": -2.01, "0": 0.91}, "formation_energy_with_fermi_level_in_mid_gap_eV": -0.54, "growth_for_these_energies": {"favours_the_defect": "most", "chemical_potentials_from_elements_at_0_K_eV": {"Tb": -5.91, "Cd": 0.0}, "in_equilibrium_with": ["the phases into which the crystal would decompose, in its place", "elemental Cd", "solid CdO from the Materials Project", "solid Tb₂O₃ from the Materials Project"]}}, "ground_state": {"method": "r²SCAN", "program": "our DFT code", "energy_above_hull_meV_per_atom": 59, "magnetic_order": "none"}, "notes_on_the_results": {"notes": ["Aligned by the mean electrostatic potential, HSE06's valence-band top lies 0.76 eV below r²SCAN's, and its conduction-band bottom 0.13 eV above r²SCAN's, whose gap is 2.04 eV with the supercell's settings. Unless it is said below, a deep level stays put while those edges move, so its depth changes by that edge's shift.", "The formation energies and levels are from single points in our DFT code with r²SCAN, at the same k-point, on the structures that VASP relaxed: the perfect cell's and the defect's at a charge of +1. The elements' energies are our DFT code's too, as the chemical potentials are. The structures, the spins, the orbitals that decide which states count and the band masses are VASP's. So are r²SCAN's own gap and band edges above. Our DFT code holds the 4f electrons of Tb in the core too, with an f projector that was set by agreement with VASP.", "The level (+1/0) is shallow: no deeper state of its electron was found by a search that began in PBEsol, and a hydrogen-like model with a calculated band mass of 0.26 free-electron masses binds it by roughly 0.017 eV.", "At a charge of +1, it has 6 O at 2.28 Å, where Cd had 6 O at 2.34 Å.", "The competing phases have Tb only as trivalent, so a real phase with another valence could raise the defect's least cost. These energies put the crystal 59 meV per atom above its competing phases of other formulas, so it is taken as level with them, which narrows the chemical potentials' range or fixes them.", "The 4f electrons of Tb are held in the core, so any band edge, level or trapping that they would bring is left out. At a charge of −1 the extra electrons spread widely from each of the search's usual starting structures that settled in PBEsol, whose conduction band lies too low. So three distorted starting structures were relaxed again at a k-point where that band lies 1.01 eV higher. None gave a settled structure with those electrons localised in the gap. A DX centre isn't ruled out.", "O₂ is taken as no richer than at 1000 K and 1 bar, and all else is at 0 K. With the Fermi level less than 2.01 eV above the valence-band top its energy is below zero, so it would form until it had pushed the Fermi level back. No growth is in equilibrium with so unstable a crystal. Its own atoms' chemical potentials are on average 0.06 eV higher than those that are used, and one element's may be many times that, which would shift the formation energies, but not the levels.", "Only the nearest neighbours are listed, so longer bonds may be left out. HSE06 often makes so wide a gap too narrow, by a few tenths of an eV or, in the widest, by over 2 eV, so levels may lie further from one edge or both than is given, and one just inside the true gap may be missed. The edges' error also passes into the formation energies of charged states, and of those with a shallow or localised carrier."]}, "run_times": {"this_property": ["Our DFT code, r²SCAN single point, 2 runs: 2 s (4 atoms, 256 k-points) and 34 s (72 atoms, 1 k-point) on 4 vCPUs (Intel Xeon).", "Our DFT code, r²SCAN single point (72 atoms, 1 k-point, charged cell): 9 s on 16 vCPUs (Intel Xeon).", "Our DFT code, HSE06 single point with band energies (4 atoms, 256 k-points, bands at 2 k-points): 16 s on 16 vCPUs (AMD EPYC).", "Our DFT code, r²SCAN single point with band energies (4 atoms, 500 k-points, bands at 4 k-points): 9 s on 4 vCPUs (Intel Xeon Platinum 8124M).", "Our DFT code, r²SCAN DFPT Γ-point phonons, permittivity and Born charges with their ground state (4 atoms, 432 k-points, further k-points of its own for the field's response): 20 s on 4 vCPUs (Intel Xeon 6975P-C).", "pydefect, finite-size charge corrections, 8 runs: 2 s each on 4 vCPUs, summing to 16 s.", "Its runs, timed or not, include those on the perfect crystal, and any on an element, but not those behind its hull of competing phases."]}}